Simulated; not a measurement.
{"formula": "Zn2VN3", "space_group": "Cmc2_1", "property": "point defect", "of": {"defect": "V vacancy"}, "method": {"name": "HSE06 supercell at one k-point, with the atoms held where r²SCAN left them after a search in PBEsol, and corrected for its size", "program": "VASP 6.6.1, with our DFT code for the band gap and the permittivities, and pydefect 0.10.1 for the correction"}, "notes": ["Charges from +3 to −5 were calculated, in a supercell of 72 atoms whose images lie 9.5 Å apart. There, at one mean-value k-point, away from Γ, VASP relaxed 67 defect structures with PBEsol, and then, with r²SCAN, the best at each charge that the defect held. A relaxation stops, often at its first step in the second functional, once it is predicted to gain under 4 meV more in the first or 8 meV in the second, and that gain is counted. One that runs out of steps may have up to 50 meV left. The size correction (after Kumagai and Oba) uses a static permittivity of 14.6 to 17.3 by axis.", "At a charge of −3 or above, the vacancy's holes can bond the anions around it in many ways. So further starting structures brought those anions together, or moved one towards the empty site. The most promising new structures, if any, were also relaxed in r²SCAN, and count where it finds them clearly lower. A still lower one isn't ruled out.", "The remaining notes are on the crystal's structure and ground state.", "The gap in r²SCAN is typically 20 to 30% too narrow, by our tests."], "caution": "Some of these results are doubtful; see the notes after them.", "structure": {"cell": {"a": 9.475, "b": 5.555, "c": 5.225}, "sites": [["Zn", "8b", 0.1665, 0.1642, 0], ["V", "4a", 0, 0.337, 0.4885], ["N", "4a", 0, 0.3548, 0.8453], ["N", "8b", 0.1524, 0.1803, 0.3869]], "relaxed_in": "r²SCAN", "starting_structure": "a calculated one from the Materials Project"}, "values": {"host_band_gap_eV": 2.35, "stable_charges": null, "transition_levels": [{"charges": "+3/+1", "above_valence_band_eV": 1.06, "below_conduction_band_eV": 1.29}, {"charges": "+1/0", "above_valence_band_eV": null, "below_conduction_band_eV": null}, {"charges": "0/-1", "above_valence_band_eV": null, "below_conduction_band_eV": null}]}, "ground_state": {"method": "r²SCAN", "program": "our DFT code", "energy_above_hull_meV_per_atom": 0, "magnetic_order": "none"}, "notes_on_the_results": {"notes": ["VASP then ran HSE06 on eight of the defect's structures and on the perfect cell, with the atoms held. Those are the states that were stable in r²SCAN or might become so, and the hybrid hasn't tested any other charge. The valence-band top is the perfect cell's highest level, moved by r²SCAN's step from its k-point to the true top, and the gap of 2.3 eV is HSE06's by our DFT code.", "As the Fermi level rises through the gap, the defect's charge seems to go from +3 to +1, then 0, then −1. (+3/+1) lies 1.06 eV above the valence-band top and 1.29 eV below the conduction-band bottom. It takes more than one electron at once (negative U), and there the charge +2 lies 0.33 eV higher. (+1/0) isn't settled: at a charge of 0, the study in r²SCAN, with self-interaction taken out, traps its electron, and the hybrid binds it less than that study does, and by under 0.6 eV if at all, on a structure from that study. Whatever that state's energy, the charges +1 and −1 cross 2.16 eV above the valence-band top and 0.19 eV below the conduction-band bottom, so the donor level is at least that deep. (0/−1) isn't settled: at a charge of 0, the study in r²SCAN, with self-interaction taken out, traps its electron, and the hybrid binds it less than that study does, and by under 0.6 eV if at all, on a structure from that study. The charge of −1 may not be stable at all, since the state at a charge of 0 may lie lower.", "Counting from the valence-band top, the study from r²SCAN's energies, in the same gap, has (+3/+1) at 0.97 eV; (+1/0) at 1.88 eV; (0/−1) unsettled at 2.14 eV; (−1/−3) at 2.33 eV. That study's energy at a charge of 0 isn't plain r²SCAN's, whose self-interaction tends to spread a carrier. The trapped electron's energy is taken from its orbital, as calculated in the same structure without that carrier. Not all of that study's levels are settled.", "At a charge of −1, one N atom nearby moves 1.0 Å, and then has 1 N at 1.26 Å, while one other N atom moves 0.9 Å. At a charge of +1, one N atom nearby moves 1.0 Å towards the site, and then has 1 N at 1.11 Å, while one other N atom moves 0.8 Å towards the site. At a charge of +3, one N atom nearby moves 2.3 Å, into the empty site, and then has 3 N at 1.35 to 1.38 Å.", "At a charge of −1, HSE06 leaves a force of 1.0 eV/Å, net of any in the perfect cell, on an atom, so that state might gain up to some tenths of an eV by relaxing. With self-interaction taken out, the study in r²SCAN traps an electron 0.47 eV from the conduction-band bottom, at a charge of 0. Methods can differ by half an eV or more on such a carrier, even on one structure.", "These further numbers aren't settled. A state at a charge of 0 isn't counted, since a carrier is bound less than in r²SCAN with its self-interaction taken out. If it is counted, then by HSE06's own states, at +3, +2, +1, 0, −1, −2 and −3, (+1/0) lies 0.30 eV below the conduction-band bottom, and (0/−1) lies 0.07 eV below the conduction-band bottom.", "At a charge of +3 it has in effect become N on V's site beside a vacancy of N. No barrier to that change was calculated, so a plain vacancy may persist, with other levels. Only the nearest neighbours are listed, so longer bonds may be left out.", "The study in r²SCAN has these doubts, which the hybrid hasn't tested. With the Fermi level at the conduction-band bottom, Zn on V's site and a distant vacancy of Zn together cost 2.0 eV less, so there this vacancy may turn into such a pair."], "on_the_method": {"known_error": "This sort of defect wasn't checked systematically, but donors' levels deeper than 0.1 eV were 0.3 eV from measured ones on average, and anion vacancies' 0.5 eV."}}, "run_times": {"this_property": ["Our DFT code, r²SCAN single point (12 atoms, 72 k-points): 14 s on 4 vCPUs (Intel Xeon).", "Our DFT code, HSE06 single point with band energies (12 atoms, 5×5×5 k-mesh, bands at 5 k-points): 86 s on 16 vCPUs (AMD EPYC).", "Our DFT code, r²SCAN single point with band energies (12 atoms, 126 k-points, bands at 4 k-points): 11 s on 4 vCPUs (Intel Xeon 6975P-C).", "Our DFT code, r²SCAN DFPT Γ-point phonons, permittivity and Born charges with their ground state (12 atoms, 5×5×5 k-mesh, further k-points of its own for the field's response): 2.1 min on 4 vCPUs (Intel Xeon 6975P-C).", "pydefect, finite-size charge corrections, 89 runs: 2 to 5 s each on 4 vCPUs, summing to 3.4 min.", "Its runs, timed or not, include those on the perfect crystal, and the semilocal search for the defect's structures."]}}